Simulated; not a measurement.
{"formula": "Sc2VO4(AsO4)", "space_group": "I-4m2", "property": "infrared spectrum", "method": {"name": "r²SCAN, from the harmonic vibrations at Γ and the Born charges", "program": "dft", "known_error": "In our tests of r²SCAN on 200 measured infrared and Raman lines of 41 crystals, half of the frequencies were within 1.6% and nine in ten within 7%, soft ones worst, but no intensity was compared with a measurement."}, "notes": ["By symmetry, the optical modes are 4A1 + 2B1, seen in Raman spectra alone; 7B2 + 9E, seen in both Raman and infrared spectra; and 2A2, seen in neither.", "Only a few kinds of bond are examined in naming a mode's motion, so it may also stretch others.", "The lines are at their harmonic, transverse frequencies. Stability away from Γ wasn't calculated. Intensities are areas, averaged over directions and for a mole of the formula as it's written. A relative one has the largest as 100, and is null where symmetry forbids the line. Brackets give the direction of the field that is absorbed. Only the main shares of the kinetic energy are given.", "The remaining notes are on the crystal's structure and ground state.", "In our tests on thirteen oxides of pentavalent V, the gap in r²SCAN was from 13% narrower than the measured one to 30% wider, and more often wider."], "values": {"infrared_active_lines": 16, "strongest_line_cm-1": 789, "its_intensity_km_per_mol": 4578, "total_intensity_km_per_mol": 12350, "highest_polar_longitudinal_frequency_cm-1": 964, "lines": [{"frequency_cm-1": 99, "symmetry": "A2", "relative_intensity": null, "raman_active": false, "kinetic_energy": "O 100%"}, {"frequency_cm-1": 137, "symmetry": "E (⊥ c)", "relative_intensity": 0, "raman_active": true, "kinetic_energy": "O 59%, Sc 28%"}, {"frequency_cm-1": 158, "symmetry": "E (⊥ c)", "relative_intensity": 0, "raman_active": true, "kinetic_energy": "O 58%, As 22%"}, {"frequency_cm-1": 187, "symmetry": "B2 (∥ c)", "relative_intensity": 6, "raman_active": true, "kinetic_energy": "Sc 90%"}, {"frequency_cm-1": 214, "symmetry": "A2", "relative_intensity": null, "raman_active": false, "kinetic_energy": "O 100%"}, {"frequency_cm-1": 238, "symmetry": "B2 (∥ c)", "relative_intensity": 37, "raman_active": true, "kinetic_energy": "Sc 53%, O 41%"}, {"frequency_cm-1": 247, "symmetry": "B1", "relative_intensity": null, "raman_active": true, "kinetic_energy": "O 100%"}, {"frequency_cm-1": 256, "symmetry": "E (⊥ c)", "relative_intensity": 11, "raman_active": true, "kinetic_energy": "O 78%"}, {"frequency_cm-1": 260, "symmetry": "E (⊥ c)", "relative_intensity": 36, "raman_active": true, "kinetic_energy": "Sc 66%, O 20%"}, {"frequency_cm-1": 276, "symmetry": "B2 (∥ c)", "relative_intensity": 2, "raman_active": true, "kinetic_energy": "O 40%, As 26%, V 20%"}, {"frequency_cm-1": 319, "symmetry": "E (⊥ c)", "relative_intensity": 5, "raman_active": true, "kinetic_energy": "O 53%, Sc 33%"}, {"frequency_cm-1": 320, "symmetry": "E (⊥ c)", "relative_intensity": 3, "raman_active": true, "kinetic_energy": "O 60%, Sc 30%"}, {"frequency_cm-1": 363, "symmetry": "A1", "relative_intensity": null, "raman_active": true, "kinetic_energy": "O 100%"}, {"frequency_cm-1": 364, "symmetry": "B1", "relative_intensity": null, "raman_active": true, "kinetic_energy": "O 100%"}, {"frequency_cm-1": 414, "symmetry": "E (⊥ c)", "relative_intensity": 4, "raman_active": true, "kinetic_energy": "O 82%"}, {"frequency_cm-1": 461, "symmetry": "B2 (∥ c)", "relative_intensity": 0, "raman_active": true, "kinetic_energy": "O 50%, As 18%, V 16%"}, {"frequency_cm-1": 470, "symmetry": "A1", "relative_intensity": null, "raman_active": true, "kinetic_energy": "O 100%"}, {"frequency_cm-1": 508, "symmetry": "B2 (∥ c)", "relative_intensity": 2, "raman_active": true, "kinetic_energy": "O 79%"}, {"frequency_cm-1": 789, "symmetry": "E (⊥ c)", "relative_intensity": 100, "raman_active": true, "kinetic_energy": "O 78%", "motion": "stretches As–O"}, {"frequency_cm-1": 830, "symmetry": "B2 (∥ c)", "relative_intensity": 53, "raman_active": true, "kinetic_energy": "O 66%, V 31%", "motion": "stretches V–O"}, {"frequency_cm-1": 853, "symmetry": "E (⊥ c)", "relative_intensity": 8, "raman_active": true, "kinetic_energy": "O 75%, V 19%", "motion": "stretches V–O"}, {"frequency_cm-1": 878, "symmetry": "B2 (∥ c)", "relative_intensity": 2, "raman_active": true, "kinetic_energy": "O 83%", "motion": "stretches As–O"}, {"frequency_cm-1": 893, "symmetry": "A1", "relative_intensity": null, "raman_active": true, "kinetic_energy": "O 100%", "motion": "stretches As–O"}, {"frequency_cm-1": 937, "symmetry": "A1", "relative_intensity": null, "raman_active": true, "kinetic_energy": "O 100%", "motion": "stretches V–O"}]}, "structure": {"cell": {"a": 6.753, "c": 6.119}, "sites": [["Sc", "2a", 0, 0, 0], ["Sc", "2c", 0, 0.5, 0.25], ["V", "2b", 0, 0, 0.5], ["As", "2d", 0, 0.5, 0.75], ["O", "8i", 0.1915, 0, 0.6806], ["O", "8i", 0.3123, 0, 0.0687]], "relaxed_in": "r²SCAN", "starting_structure": "a calculated one, made by putting other elements into a structure from the Materials Project or the Crystallography Open Database and relaxing it with the learned potential PET-OMat"}, "ground_state": {"method": "r²SCAN", "program": "dft", "energy_above_hull_meV_per_atom": 1, "magnetic_order": "none"}, "notes_on_the_results": {"notes": ["The Born charges, as means over directions and each element's atoms, are 4.38 for Sc, 4.07 for V, 3.84 for As and −2.08 for O. A line's dipole needn't follow from the mean Born charges, since their principal values run from 3.46 to 5.29 for V and from −4.06 to −0.81 for O."]}, "run_times": {"this_property": ["r²SCAN DFPT Γ-point phonons, permittivity and Born charges with their ground state (12 atoms, 4×4×4 k-mesh, further k-points of its own for the field's response): 20 s on 16 vCPUs (AMD EPYC)."]}}